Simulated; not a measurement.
{"formula": "NiZn2", "space_group": "Cmcm", "property": "electric field gradients and quadrupole couplings", "method": {"name": "r²SCAN", "program": "our DFT code", "known_error": "In our tests on 74 crystals, 83 quadrupole couplings of various elements lay typically 10% from the measured ones, and within 25% four times in five, though small ones can be far off."}, "notes": ["The gradients are for atoms at rest. Vzz is the tensor's principal value of largest size. A coupling is the size of eQVzz/h, for the isotope's tabulated quadrupole moment Q (Stone, IAEA, INDC(NDS)-0833, 2021). A site's number counts its element's sites in the structure's order.", "The gradient at Ni is less sure than the known error says. In our repeats of gradients over 0.3 × 10²¹ V/m² that passed our other checks, our DFT code's and VASP's sizes differed by over a quarter at 17 of 48 sites of Ni and 12 of 44 of Ir, against 4% of all others."], "caution": "Some of these results are doubtful; see the notes after them.", "structure": {"cell": {"a": 2.641, "b": 13.26, "c": 4.185}, "sites": [["Ni", "4c", 0, 0.1115, 0.25], ["Zn", "4c", 0, 0.4453, 0.25], ["Zn", "4c", 0, 0.7755, 0.25]], "relaxed_in": "r²SCAN", "starting_structure": "a calculated one from the Open Quantum Materials Database"}, "values": {"sites": {"Ni": {"Vzz_1e21_V_per_m2": -0.57, "asymmetry": 0.92, "isotope": "61Ni", "quadrupole_coupling_size_MHz": 2.22, "highest_NQR_line_MHz": 1.26}, "Zn1": {"Vzz_1e21_V_per_m2": -1.61, "asymmetry": 0.02, "Vzz_axis": "along c", "isotope": "67Zn", "quadrupole_coupling_size_MHz": 4.74, "highest_NQR_line_MHz": 1.42}, "Zn2": {"Vzz_1e21_V_per_m2": 3.79, "asymmetry": 0.68, "Vzz_axis": "along a (towards a neighbouring Zn)", "isotope": "67Zn", "quadrupole_coupling_size_MHz": 11.2, "highest_NQR_line_MHz": 3.12}}}, "ground_state": {"method": "r²SCAN", "program": "our DFT code", "energy_above_hull_meV_per_atom": 31, "magnetic_order": "none"}, "notes_on_the_results": {"notes": ["At Ni, a coarser mesh of k-points may change the gradient by up to a quarter, or by 0.04 × 10²¹ V/m² where it is small.", "Where the asymmetry is near 1, Vzz's sign and axis say little."]}, "run_times": {"this_property": ["Our DFT code, r²SCAN single point with electric field gradients (6 atoms, 5,500 k-points): 32 s on 16 vCPUs (Intel Xeon).", "Our DFT code, r²SCAN single point with electric field gradients (6 atoms, 2,560 k-points): 53 s on 4 vCPUs (Intel Xeon).", "Together these used 12 vCPU-minutes."]}}